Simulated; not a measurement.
{"formula": "YMnAl", "space_group": "Imma", "property": "Bader charges", "method": {"name": "r²SCAN, with Bader's analysis of the density", "program": "our DFT code", "known_error": "In our tests on over 100 crystals, our DFT code's and VASP's mean charges of an element differed by 0.01 e in the median, and by about 0.3 e at most, in perchlorates, where our DFT code's match a calculation with all the electrons."}, "notes": ["A Bader charge is not an oxidation state: in a salt it's usually smaller, and in an alloy it also counts how the atoms share the space.", "Our own script averages the atoms' charges, and gives any maximum of the density on a bond between two like atoms of a non-metal or metalloid to those atoms.", "Electrons between the atoms, as in an electride, count as an atom's unless the density has a maximum there.", "The remaining notes are on the crystal's structure and ground state.", "r²SCAN can give a metal moments that are too large, or that the real one lacks, and can choose the wrong order.", "r²SCAN's large moments on Mn made several metals' volumes over 5% too large in our tests."], "structure": {"cell": {"a": 5.469, "b": 5.651, "c": 7.823}, "sites": [["Y", "4e", 0, 0.25, 0.6238], ["Mn", "4c", 0.25, 0.25, 0.25], ["Al", "4a", 0, 0, 0]], "relaxed_in": "r²SCAN", "starting_structure": "a calculated one from the Materials Project"}, "values": {"mean_charges_e": {"Y": 1.42, "Mn": -0.72, "Al": -0.7}, "mean_basin_volumes_Å3": {"Y": 17.2, "Mn": 21.3, "Al": 21.9}}, "ground_state": {"method": "r²SCAN", "program": "our DFT code", "energy_above_hull_meV_per_atom": 0, "magnetic_order": "antiferromagnetic"}, "run_times": {"this_property": ["Our DFT code, r²SCAN single point with Bader charges (6 atoms, 9×9×9 k-mesh, spin-polarised): 23 s on 16 vCPUs (AMD EPYC)."]}}